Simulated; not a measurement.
{"formula": "YbSc3(BO3)4", "space_group": "P-1", "property": "electric field gradients and quadrupole couplings", "method": {"name": "r²SCAN", "program": "dft", "known_error": "In our tests on 74 crystals, none a known magnet or with a U, 83 quadrupole couplings lay typically 10% from the measured ones, but small ones can be far off, and in four salts with nearly degenerate d orbitals Fe's Mössbauer splittings were mostly 1.6 to 3 times too large."}, "notes": ["The gradients are for atoms at rest. Vzz is the tensor's principal value of largest size. A coupling is the size of eQVzz/h, for the isotope's tabulated quadrupole moment Q (Stone, IAEA, INDC(NDS)-0833, 2021). A site's number counts its element's sites in the structure's order.", "Spin–orbit coupling is left out, which can move the gradients at and beside Yb. In our tests it moved some heavy elements' by next to nothing, and Bi's in Bi₂Se₃ by over half.", "The gradients are those of the magnetic state, whose order, uneven filling of the orbitals or slight distortion can give a site a gradient or an asymmetry that the structure's symmetry forbids. Where it makes a site's atoms differ, the largest is given. An NQR line leaves out the hyperfine field of that order, which would split it.", "The remaining notes are on the crystal's structure and ground state.", "r²SCAN binds trivalent Yb too weakly, by about 0.6 eV for each Yb atom beyond its usual error, and divalent YbCl₂ by 0.4, in our tests against measurement. It also puts Yb's filled 4f levels too high, which narrows the gap of a compound of divalent Yb or closes it.", "Beside the open 4f shell of trivalent Ce, Eu or Yb, the gap in r²SCAN usually opens at the 4f levels, and was 4 to 8 times too narrow in our tests on five oxides.", "With spin–orbit coupling a gap in r²SCAN is usually too narrow, so it needn't be nearer the real one than the gap without.", "r²SCAN can choose the wrong magnetic order, or give one to a crystal that really has none."], "caution": "Some of these results are doubtful; see the notes after them.", "values": {"sites": {"Yb": {"Vzz_1e21_V_per_m2": null}, "Sc1": {"Vzz_1e21_V_per_m2": -2.65, "asymmetry": 0.71, "isotope": "45Sc", "quadrupole_coupling_size_MHz": 14.1, "highest_NQR_line_MHz": 2.86}, "Sc2": {"Vzz_1e21_V_per_m2": 2.55, "asymmetry": 0.76, "isotope": "45Sc", "quadrupole_coupling_size_MHz": 13.6, "highest_NQR_line_MHz": 2.73}, "Sc3": {"Vzz_1e21_V_per_m2": -1.74, "asymmetry": 0.23, "isotope": "45Sc", "quadrupole_coupling_size_MHz": 9.28, "highest_NQR_line_MHz": 1.98}, "B1": {"Vzz_1e21_V_per_m2": 2.76, "asymmetry": 0.02, "Vzz_axis": "at 90° to its shortest bond (to O)", "isotope": "11B", "quadrupole_coupling_size_MHz": 2.71, "highest_NQR_line_MHz": 1.35}, "B2": {"Vzz_1e21_V_per_m2": 2.76, "asymmetry": 0.02, "Vzz_axis": "at 89° to its shortest bond (to O)", "isotope": "11B", "quadrupole_coupling_size_MHz": 2.7, "highest_NQR_line_MHz": 1.35}, "O1": {"Vzz_1e21_V_per_m2": -5.9, "asymmetry": 0.82, "isotope": "17O", "quadrupole_coupling_size_MHz": 3.65, "highest_NQR_line_MHz": 0.996}, "O2": {"Vzz_1e21_V_per_m2": 5.38, "asymmetry": 0.97, "isotope": "17O", "quadrupole_coupling_size_MHz": 3.33, "highest_NQR_line_MHz": 0.885}, "O3": {"Vzz_1e21_V_per_m2": -5.63, "asymmetry": 0.89, "isotope": "17O", "quadrupole_coupling_size_MHz": 3.48, "highest_NQR_line_MHz": 0.938}, "O4": {"Vzz_1e21_V_per_m2": -5.49, "asymmetry": 0.93, "isotope": "17O", "quadrupole_coupling_size_MHz": 3.4, "highest_NQR_line_MHz": 0.91}, "O5": {"Vzz_1e21_V_per_m2": -5.67, "asymmetry": 0.83, "isotope": "17O", "quadrupole_coupling_size_MHz": 3.51, "highest_NQR_line_MHz": 0.954}, "O6": {"Vzz_1e21_V_per_m2": -5.65, "asymmetry": 0.97, "isotope": "17O", "quadrupole_coupling_size_MHz": 3.5, "highest_NQR_line_MHz": 0.929}}}, "structure": {"cell": {"a": 4.801, "b": 5.872, "c": 7.607, "alpha": 104.98, "beta": 90.14, "gamma": 90.26}, "sites": [["Yb", "1a", 0, 0, 0], ["Sc", "1b", 0, 0, 0.5], ["Sc", "1e", 0.5, 0.5, 0], ["Sc", "1h", 0.5, 0.5, 0.5], ["B", "2i", 0.0025, 0.4955, 0.7471], ["B", "2i", 0.4977, 0.9973, 0.2573], ["O", "2i", 0.1434, 0.3542, 0.6018], ["O", "2i", 0.1518, 0.6314, 0.8917], ["O", "2i", 0.2116, 0.9965, 0.2603], ["O", "2i", 0.285, 0.4953, 0.2503], ["O", "2i", 0.3531, 0.8537, 0.6047], ["O", "2i", 0.3676, 0.1485, 0.8879]], "relaxed_in": "r²SCAN", "starting_structure": "a guess, made by putting other elements into another crystal's structure, and relaxing or resizing it with learned potentials"}, "ground_state": {"method": "r²SCAN", "program": "dft", "energy_above_hull_meV_per_atom": 12, "magnetic_order": "ferromagnetic", "kind_of_order_is_decided_in_this_method": false}, "notes_on_the_results": {"notes": ["In 10²¹ V/m², Vzz comes out as −11.7 (asymmetry 0.30) at Yb. That isn't given as a value, since the f shell may be partly filled, and this calculation can't be relied on for which of its orbitals are filled.", "By Löwdin's projections, B1's p orbital along the axis of Vzz holds 0.51 electrons, and the two across it 0.64 each on average; B2's p orbital along the axis of Vzz holds 0.51 electrons, and the two across it 0.64 each on average. These counts move charge from anions to cations, so they compare only between sites with like neighbours, and to about 0.03 electron. In our tests an imbalance of under 0.2 electron followed the gradient poorly.", "Where the asymmetry is near 1, Vzz's sign and axis say little.", "The remaining notes are on the crystal's structure and ground state.", "Learned potentials relaxed some other structures of this formula and put them higher, and DFT didn't calculate them, so one may still be lower.", "The magnetic order is undecided, since the lowest states are too close to rank with confidence.", "The gap depends on the order: in r²SCAN and on the same k-points, another state, with opposed spins and no net moment, has a gap that is 0.07 eV wider."]}, "run_times": {"this_property": ["r²SCAN single point with electric field gradients (20 atoms, 224 k-points, spin-polarised): 9.0 min on 16 vCPUs (Intel Xeon).", "r²SCAN single point (20 atoms, 224 k-points, spin-polarised): 8.9 min on 16 vCPUs (Intel Xeon).", "Together these used 4.8 vCPU-hours."]}}